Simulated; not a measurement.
{"formula": "In5GaSn", "space_group": "Imma", "property": "orbital make-up of the electronic states", "method": {"name": "r²SCAN, with Löwdin's projections of the states", "program": "our DFT code", "known_error": "In our tests on 61 crystals, our DFT code and VASP agreed within 0.05 eV on a centre and 1 point on a share nine times in ten, but another choice of orbitals often changes a share by 10 to 60% of itself, and typically moves a centre by 0.1 eV, or by 0.3 for an early metal's d and 0.7 for a metal's p."}, "notes": ["Our DFT code projects the states on free atoms' orbitals, made orthogonal by Löwdin's method, and our own script averages over energy, so counts and shares are approximate.", "A shell's centre is the mean energy of the middle 80% of its filled states, over all its element's atoms, and its marks are the means around their 10% and 90% points. Its count includes its share of the bonds, so a formally empty shell has one too.", "Energies are from the Fermi level, and states are counted down to −17 eV. A shell may have gaps between its marks, so its centre is a mean and needn't be a level. Weight in a distant band can pull a mark far out, and the centre too.", "Densities of states are of both spins, and are converged to about 5%, except beside narrow peaks and in dips. Those at the Fermi level are averaged over about 0.1 eV, so beside a steep edge they take in its tail.", "The rest of the states lies in shells that aren't named, such as most elements' outer s, or in no orbital, as between the atoms.", "These states are calculated without spin–orbit coupling, which would split In 5p and Sn 5p.", "The remaining notes are on the crystal's structure and ground state.", "r²SCAN puts grey tin, the reference for Sn, about 0.1 eV per atom too far below white tin, the metal (against the real difference in Mehl et al., arXiv:2010.07168). So a metal's formation energy can be about 0.1 eV too high for each Sn atom, as our fit to measured intermetallics also finds, with a wide scatter. That changes its energy above the hull only where elemental Sn is a competing phase."], "values": {"filled_shells": {"In 5s": {"electrons_per_atom": 1.3, "centre_eV": -4.52, "lower_mark_eV": -8.4, "upper_mark_eV": -1.0}, "In 5p": {"electrons_per_atom": 1.7, "centre_eV": -3.61, "lower_mark_eV": -8.4, "upper_mark_eV": -0.5}, "Ga 4s": {"electrons_per_atom": 1.2, "centre_eV": -5.59, "lower_mark_eV": -9.6, "upper_mark_eV": -1.2}, "Ga 4p": {"electrons_per_atom": 1.9, "centre_eV": -4.02, "lower_mark_eV": -8.2, "upper_mark_eV": -0.7}, "Sn 5s": {"electrons_per_atom": 1.6, "centre_eV": -6.43, "lower_mark_eV": -9.4, "upper_mark_eV": -2.0}, "Sn 5p": {"electrons_per_atom": 2.2, "centre_eV": -3.06, "lower_mark_eV": -7.1, "upper_mark_eV": -0.5}}, "states_at_the_fermi_level_per_eV_per_atom": 0.47, "mean_states_per_eV_per_atom_in_ranges_from_the_fermi_level": {"−1.5 to 0 eV": 0.45, "−0.3 to 0 eV": 0.47, "0 to 0.3 eV": 0.46, "0 to 1.5 eV": 0.46}, "shares_at_the_fermi_level_percent": {"In 5p": 48, "In 5s": 19, "Sn 5p": 14, "Ga 4p": 9, "Ga 4s": 4, "Sn 5s": 2, "the rest": 3}, "states_at_the_fermi_level_per_eV_per_atom_of_its_element": {"In 5s": 0.12, "In 5p": 0.32, "Ga 4s": 0.13, "Ga 4p": 0.31, "Sn 5s": 0.08, "Sn 5p": 0.48}}, "structure": {"cell": {"a": 5.319, "b": 10.635, "c": 12.843}, "sites": [["In", "4e", 0, 0.25, 0.0404], ["In", "8h", 0, 0.0732, 0.8334], ["In", "8h", 0, 0.0707, 0.3983], ["Ga", "4c", 0.25, 0.25, 0.25], ["Sn", "4e", 0, 0.25, 0.6179]], "relaxed_in": "r²SCAN", "starting_structure": "a calculated one from the Alexandria database"}, "ground_state": {"method": "r²SCAN", "program": "our DFT code", "energy_above_hull_meV_per_atom": 94, "magnetic_order": "none"}, "notes_on_the_results": {"notes": ["Within 1.5 eV of the Fermi level the density of states, per eV and atom and averaged over about 0.1 eV, is highest (0.50) at the upper end of that range. Within 1.5 eV of the Fermi level it is lowest (0.42) at +0.60 eV."]}, "run_times": {"this_property": ["Our DFT code, r²SCAN single point with density of states (14 atoms, 8×8×8 k-mesh, 14×14×14 k-mesh for the density of states): 1.7 min on 16 vCPUs (AMD EPYC)."]}}